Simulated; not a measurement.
{"formula": "Ba2Sr6RhPt", "space_group": "Fm-3m", "property": "Bader charges", "method": {"name": "r²SCAN, with Bader's analysis of the density", "program": "our DFT code", "known_error": "In our tests on over 100 crystals, our DFT code's and VASP's mean charges of an element differed by 0.01 e in the median, and by about 0.3 e at most, in perchlorates, where our DFT code's match a calculation with all the electrons."}, "notes": ["A Bader charge is not an oxidation state: in a salt it's usually smaller, and in an alloy it also counts how the atoms share the space.", "Our own script averages the atoms' charges, and gives any maximum of the density on a bond between two like atoms of a non-metal or metalloid to those atoms.", "Electrons between the atoms, as in an electride, count as an atom's unless the density has a maximum there.", "The values leave out spin–orbit coupling."], "caution": "The crystal's structure or ground state is in some doubt; see the notes after the results.", "structure": {"cell": {"a": 12.152}, "sites": [["Ba", "8c", 0.25, 0.25, 0.25], ["Sr", "24e", 0.2483, 0, 0], ["Rh", "4a", 0, 0, 0], ["Pt", "4b", 0.5, 0.5, 0.5]], "relaxed_in": "r²SCAN", "starting_structure": "a calculated one from the Alexandria database"}, "values": {"mean_charges_e": {"Ba": 0.29, "Sr": 0.95, "Rh": -3.04, "Pt": -2.72}, "mean_basin_volumes_Å3": {"Ba": 57.4, "Sr": 31.9, "Rh": 67.0, "Pt": 62.2}, "electrons_outside_the_atoms_per_formula_unit": 0.53}, "ground_state": {"method": "r²SCAN", "program": "our DFT code", "energy_above_hull_meV_per_atom": 51, "magnetic_order": "ferromagnetic"}, "notes_on_the_results": {"notes": ["The density has maxima away from the nuclei, whose 0.53 electrons per formula unit belong to no atom.", "The basins leave out 3% of the cell, where the density is under 0.001 electrons per bohr³ or belongs to no atom.", "The remaining notes are on the crystal's structure and ground state.", "DFT often gives a metal weak moments that the real one lacks, so this one's may not be real."]}, "run_times": {"this_property": ["Our DFT code, r²SCAN single point with Bader charges, 2 runs (10 atoms, 6×6×6 k-mesh, spin-polarised): 97 to 98 s each on 4 vCPUs (AMD EPYC)."]}}